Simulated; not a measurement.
{"formula": "NiS2", "space_group": "Pa-3", "property": "the elastic constants, and the bulk, shear and Young's moduli, in a hybrid", "method": {"name": "small strains in a hybrid, starting from the crystal as relaxed in r²SCANh", "program": "dft", "run_in": "r²SCANh", "as_run": ["The DFT code strained the relaxed crystal in r²SCANh. Its stresses aren't corrected for its coarse k-mesh, since r²SCAN may not hold this insulator's state."], "in_general": "The crystal is strained slightly along each independent direction, in the hybrid that relaxed it and its own magnetic order. Each cell's atoms are relaxed on a coarse k-mesh, and r²SCAN's change of stress on a fine one corrects for that, except in a magnetic or correlated insulator, or where a strain nearly closes r²SCAN's gap. The moduli are Hill's means at 0 K. The DFT code relaxes the crystal and each strained cell's atoms, and gives the stresses. Our own scripts combine them and fit the constants."}, "notes": ["The DFT code strained the relaxed crystal in r²SCANh. Its stresses aren't corrected for its coarse k-mesh, since r²SCAN may not hold this insulator's state."], "values": {"bulk_modulus_in_GPa": 92, "shear_modulus_in_GPa": 70, "Young's_modulus_in_GPa": 169}, "structure": {"cell": {"a": 5.727}, "sites": [["Ni", "4a", 0, 0, 0], ["S", "8c", 0.3962, 0.3962, 0.3962]], "relaxed_in": "r²SCANh", "starting_structure": "a measured one from the Crystallography Open Database"}, "notes_on_the_results": {"notes": ["Elastic constants in GPa (atoms relaxed under strains of about 1%, averaged over magnetic domains): C₁₁ = 187, C₁₂ = 44.8, C₄₄ = 70.1.", "A polycrystal, by Hill's mean: bulk modulus 92.2 GPa, shear modulus 70.5 GPa, Young's modulus 169 GPa, Poisson's ratio 0.20."]}, "run_times": {"this_calculation": ["r²SCANh relaxation in a fixed cell for the elastic constants, 5 runs (24 atoms, 3×3×3 k-mesh, spin-polarised): from 5.2 min (2 steps) to 25 min (5 steps) on 16 vCPUs (AMD EPYC), summing to 88 min."]}}